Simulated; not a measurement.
{"formula": "Sc3InC2", "space_group": "P6_3/mmc", "property": "Bader charges", "method": {"name": "r²SCAN, with Bader's analysis of the density", "program": "our DFT code", "known_error": "In our tests on over 100 crystals, our DFT code's and VASP's mean charges of an element differed by 0.01 e in the median, and by about 0.3 e at most, in perchlorates, where our DFT code's match a calculation with all the electrons."}, "notes": ["Sites are numbered by element in the order of the structure's list, and are given only where an element's atoms differ by 0.05 e or more.", "A Bader charge is not an oxidation state: in a salt it's usually smaller, and in an alloy it also counts how the atoms share the space.", "Our own script averages the atoms' charges, and gives any maximum of the density on a bond between two like atoms of a non-metal or metalloid to those atoms.", "Electrons between the atoms, as in an electride, count as an atom's unless the density has a maximum there.", "The remaining notes are on the crystal's structure and ground state.", "r²SCAN can give a metal moments that are too large, or that the real one lacks, and can choose the wrong order."], "caution": "The crystal's structure or ground state is in some doubt; see the notes after the results.", "values": {"mean_charges_e": {"Sc": 1.67, "In": -0.67, "C": -2.17}, "charges_of_unlike_sites_e": {"Sc1": 1.78, "Sc2": 1.61}, "mean_basin_volumes_Å3": {"Sc": 10.9, "In": 34.3, "C": 18.2}}, "structure": {"cell": {"a": 3.358, "c": 21.155}, "sites": [["Sc", "2a", 0, 0, 0], ["Sc", "4f", "1/3", "2/3", 0.1174], ["In", "2b", 0, 0, 0.25], ["C", "4f", "1/3", "2/3", 0.5685]], "relaxed_in": "r²SCAN", "starting_structure": "a calculated one from the Open Quantum Materials Database"}, "ground_state": {"method": "r²SCAN", "program": "our DFT code", "energy_above_hull_meV_per_atom": 80, "magnetic_order": "antiferromagnetic"}, "notes_on_the_results": {"notes": ["The remaining notes are on the crystal's structure and ground state.", "In its magnetic order, a distortion shifts atoms by up to 0.06 Å, which is averaged out in the structure that is given."]}, "run_times": {"this_property": ["Our DFT code, r²SCAN single point with Bader charges (24 atoms, 384 k-points, spin-polarised): 2.2 min on 16 vCPUs (Intel Xeon)."]}}